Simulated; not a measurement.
{"formula": "Ca2GeTe4", "space_group": "Pnma", "property": "relaxed structure and formation energy", "method": {"name": "r²SCAN+rVV10", "program": "dft"}, "notes": ["A learned potential took the relaxation's first steps, and DFT finished it. No distortion of lower symmetry was looked for, except any that an order of spins or orbitals brings, so the crystal may be unstable against one.", "The values with spin–orbit coupling rest on a further run, with no atom moved. All the others leave it out.", "The hull is built from a list of measured and predicted phases of these elements, in the same method. Most of those were relaxed by a learned potential and then loosely by DFT, which in a few left the potential's cell as it was.", "A label such as Ca1 counts that element's sites, in the structure's order.", "The formation energy is relative to fcc Ca, diamond Ge and trigonal Te.", "Our list of phases has no other structure of this formula, so none was compared.", "Without spin–orbit coupling, a narrow gap in r²SCAN+rVV10 of a compound of Sb, Te, Hg or Tl can be too wide as well as too narrow.", "With spin–orbit coupling a gap in r²SCAN+rVV10 is usually too narrow, so it needn't be nearer the real one than the gap without."], "caution": "Some of these results are doubtful; see the notes after them.", "values": {"formation_energy_eV_per_atom": -1.055, "energy_above_hull_meV_per_atom": 66, "cohesive_energy_eV_per_atom": 3.7, "band_gap_eV": 1.06, "gap_is_direct": false, "least_direct_gap_eV": 1.16, "density_g_per_cm3": 4.41, "volume_Å3_per_atom": 35.7, "magnetic_order": "none", "formation_energy_with_spin_orbit_eV_per_atom": -1.05, "band_gap_with_spin_orbit_eV": 0.82, "least_direct_gap_with_spin_orbit_eV": 0.93, "dimensions_of_bonding": 3, "is_polar": false, "nearest_neighbours_Å": {"Ge–Te": 2.57, "Ca–Te": 3.11}, "neighbours": {"Ca1": "6 Te (2 at 3.12, 2 at 3.18 and 2 at 3.20 Å) [CaTe₆ octahedron, angles 83 to 97°]", "Ca2": "6 Te (1 at 3.11, 1 at 3.16 and 4 at 3.17 Å) [CaTe₆ octahedron, angles 79 to 109°]", "Ge": "4 Te (1 at 2.57, 1 at 2.60 and 2 at 2.61 Å) [GeTe₄ tetrahedron, angles 101 to 114°]", "Te1": "1 Ge at 2.60 Å and 3 Ca (1 at 3.11 and 2 at 3.12 Å)", "Te2": "1 Ge at 2.57 Å and 3 Ca (1 at 3.16 and 2 at 3.20 Å)", "Te3": "1 Ge at 2.61 Å and 3 Ca (2 at 3.17 and 1 at 3.18 Å)"}, "shortest_distances_of_other_pairs_Å": {"Ca–Ge": 3.91}, "lowest_mixture_of_other_formulas": [{"formula": "CaTe", "space_group": "Fm-3m", "share_of_atoms": 0.571, "formation_energy_eV_per_atom": -1.927, "structure_is_from": "the Materials Project"}, {"formula": "GeTe", "space_group": "R-3m", "share_of_atoms": 0.286, "formation_energy_eV_per_atom": -0.069, "structure_is_from": "Alexandria"}, {"formula": "Te", "share_of_atoms": 0.143}], "energy_above_that_mixture_meV_per_atom": 66}, "structure": {"cell": {"a": 15.201, "b": 9.173, "c": 7.169}, "sites": [["Ca", "4a", 0, 0, 0], ["Ca", "4c", 0.2287, 0.25, 0.4754], ["Ge", "4c", 0.4093, 0.25, 0.898], ["Te", "4c", 0.0672, 0.25, 0.7409], ["Te", "4c", 0.4087, 0.25, 0.2561], ["Te", "8d", 0.1732, 0.5308, 0.2468]], "relaxed_in": "r²SCAN+rVV10", "before_relaxation": {"source": "a guess, made by putting other elements into another crystal's structure, and relaxing or resizing it with learned potentials", "space_group": "Pnma", "cell": {"a": 15.368, "b": 9.247, "c": 7.161}, "sites": [["Ca", "4a", 0, 0, 0], ["Ca", "4c", 0.2261, 0.25, 0.4797], ["Ge", "4c", 0.4067, 0.25, 0.9032], ["Te", "4c", 0.0633, 0.25, 0.7372], ["Te", "4c", 0.4067, 0.25, 0.2622], ["Te", "8d", 0.1732, 0.5315, 0.2485]]}}, "notes_on_the_results": {"notes": ["Through its 6 Te, Ca1 shares edges with 4 Ca and 2 Ge, and corners with 4 Ca (Ca–Te–Ca 116 to 129°) and 2 Ge. Through its 6 Te, Ca2 shares edges with 2 Ca and 1 Ge, and corners with 8 Ca (Ca–Te–Ca 116 to 135°) and 4 Ge. Through its 4 Te, Ge shares edges with 3 Ca, and corners with 6 Ca.", "The relaxed crystal is itself among the listed phases, one built by analogy with a form of Ca₂GeS₄.", "No moments survive from a start with parallel spins.", "The band gap is indirect, from Γ to a point near k = (0, 0, 0.3). At their nearest, the two edges' k-points lie 0.26 Å⁻¹ apart. The least direct gap lies at a point near k = (0, 0, 0.2). Here k is in the reciprocal axes of the conventional cell.", "Its band edges weren't searched for again with spin–orbit coupling, so its gap with that may be too wide."], "on_the_method": {"known_error": "On compounds with a large volume per atom in our tests, it missed measured formation enthalpies by 0.06 eV per atom and volumes by 1.7% on average. Its competing phases and elements may have used any of our builds. Put on one zero, their energies agreed within 0.13 meV per atom in nine of ten, but about one magnetic run in fifty ended in another state."}}, "run_times": {"relaxation_and_ground_state": ["The learned potential PET-MAD, first guess at the structure, which DFT may not use (28 atoms): 11 s on 4 vCPUs (Intel Xeon).", "r²SCAN+rVV10 single point (28 atoms, 12 k-points, spin-polarised): 17 s on 16 vCPUs (AMD EPYC).", "r²SCAN+rVV10 single point (28 atoms, 8 k-points): 35 s on 4 vCPUs (Intel Xeon).", "r²SCAN+rVV10 relaxation, 2 runs (28 atoms): 21 s (48 k-points, 2 steps) and 25 s (12 k-points, 7 steps) on 16 vCPUs (AMD EPYC).", "r²SCAN+rVV10 single point with band energies, 2 runs (28 atoms, 12 k-points): 23 s (bands at 18 k-points) and 38 s (bands at 40 k-points) on 16 vCPUs (AMD EPYC).", "r²SCAN+rVV10+SOC single point with band energies (28 atoms, 8 k-points, bands at 14 k-points): 50 s on 16 vCPUs (AMD EPYC).", "Together these used 49 vCPU-minutes."]}}